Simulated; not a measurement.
{"formula": "CsEr2Ag3Te5", "space_group": "Cmcm", "property": "Bader charges", "method": {"name": "r²SCAN+rVV10, with Bader's analysis of the density", "program": "our DFT code", "known_error": "In our tests on ten compounds of lanthanides with 4f in the core, our DFT code's charge on the lanthanide was 0.03 to 0.08 e higher than VASP's, and no other element's differed by more."}, "notes": ["Sites are numbered by element in the order of the structure's list, and are given only where an element's atoms differ by 0.05 e or more.", "A Bader charge is not an oxidation state: in a salt it's usually smaller, and in an alloy it also counts how the atoms share the space.", "Our own script averages the atoms' charges, and gives any maximum of the density on a bond between two like atoms of a non-metal or metalloid to those atoms.", "The values leave out spin–orbit coupling.", "The remaining notes are on the crystal's structure and ground state.", "Er is calculated as trivalent, with its 4f electrons held in the core, so their moment and levels are left out. Its PAW file is pslibrary's, regenerated with an added f projector that was set by agreement with VASP.", "r²SCAN+rVV10 puts Cu's and Ag's filled d levels too high, so such a compound's gap is typically 0.6 to 1.1 eV too narrow, and can close.", "With spin–orbit coupling a gap in r²SCAN+rVV10 is usually too narrow, so it needn't be nearer the real one than the gap without.", "The ground state's values with spin–orbit coupling are our DFT code's without it, plus the changes that VASP finds in r²SCAN, since our DFT code can't add it with our PAW files that hold 4f electrons in the core."], "caution": "The crystal's structure or ground state is in some doubt; see the notes after the results.", "structure": {"cell": {"a": 4.497, "b": 16.239, "c": 18.397}, "sites": [["Cs", "4c", 0, 0.0558, 0.25], ["Ag", "4c", 0, 0.3403, 0.25], ["Ag", "8f", 0, 0.4194, 0.5355], ["Er", "8f", 0, 0.1935, 0.5947], ["Te", "4c", 0, 0.7425, 0.25], ["Te", "8f", 0, 0.1774, 0.0706], ["Te", "8f", 0, 0.4334, 0.1187]], "relaxed_in": "r²SCAN+rVV10", "starting_structure": "a measured one from the Crystallography Open Database"}, "values": {"mean_charges_e": {"Cs": 0.77, "Ag": 0.12, "Er": 1.79, "Te": -0.95}, "charges_of_unlike_sites_e": {"Ag1": 0.06, "Ag2": 0.16, "Te1": -0.89, "Te2": -1.02, "Te3": -0.9}, "mean_basin_volumes_Å3": {"Cs": 36.8, "Ag": 22.9, "Er": 17.0, "Te": 39.3}}, "ground_state": {"method": "r²SCAN+rVV10", "program": "our DFT code", "energy_above_hull_meV_per_atom": 0, "magnetic_order_without_4f_moments": "none"}, "notes_on_the_results": {"notes": ["The remaining notes are on the crystal's structure and ground state.", "The ground state's band edges weren't searched for again with spin–orbit coupling, so its gap with that may be too wide."]}, "run_times": {"this_property": ["Our DFT code, r²SCAN+rVV10 single point with Bader charges (22 atoms, 54 k-points): 35 s on 16 vCPUs (AMD EPYC)."]}}